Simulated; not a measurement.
{"formula": "ZnP2O6", "space_group": "Cc", "property": "lattice thermal conductivity", "of": {"temperature_K": 600}, "method": {"name": "the phonons' Boltzmann equation with three-phonon, four-phonon and isotope scattering, and wave-like tunnelling between branches, on forces from r²SCAN", "program": "The DFT code, phono3py 4.13 and FourPhonon 1.3, with our own scripts for the force constants", "known_error": "In our tests near 300 K, some in PBEsol, crystals that were too anharmonic for this method or had imaginary modes came out at 0.3 to 4 times the measured value."}, "notes": ["An element's sites are numbered in the order in which the structure lists them.", "Wavevectors q are in the reciprocal axes of the conventional cell.", "The remaining notes are on the crystal's structure and ground state.", "A real form can lie above another if it is made at high pressure or temperature. DFT can also misrank two forms, as r²SCAN puts rutile above anatase, and hcp Co above bcc.", "The gap in r²SCAN is typically 20 to 30% too narrow, by our tests."], "caution": "Some of these results are doubtful; see the notes after them.", "values": {"conductivity_W_per_m_K": null}, "structure": {"cell": {"a": 7.658, "b": 7.628, "c": 16.346, "beta": 92.07}, "sites": [["Zn", "4a", 0, 0.0993, 0], ["Zn", "4a", 0.0896, 0.1937, 0.2155], ["P", "4a", 0.176, 0.2105, 0.7435], ["P", "4a", 0.1893, 0.4806, 0.3554], ["P", "4a", 0.4108, 0.0176, 0.9727], ["P", "4a", 0.4153, 0.2705, 0.108], ["O", "4a", 0.0016, 0.4328, 0.3895], ["O", "4a", 0.0361, 0.3027, 0.6817], ["O", "4a", 0.1177, 0.0316, 0.7657], ["O", "4a", 0.1542, 0.3242, 0.8235], ["O", "4a", 0.2195, 0.3607, 0.2857], ["O", "4a", 0.2204, 0.0371, 0.9563], ["O", "4a", 0.2331, 0.2084, 0.1201], ["O", "4a", 0.3212, 0.4926, 0.4238], ["O", "4a", 0.3515, 0.2314, 0.7088], ["O", "4a", 0.4501, 0.4618, 0.0974], ["O", "4a", 0.478, 0.1515, 0.506], ["O", "4a", 0.4881, 0.1711, 0.0307]], "relaxed_in": "r²SCAN", "starting_structure": "a measured one from the Crystallography Open Database"}, "ground_state": {"method": "r²SCAN", "program": "dft", "energy_above_hull_meV_per_atom": 15, "magnetic_order": "none"}, "notes_on_the_results": {"notes": ["The conductivity isn't settled, since at 600 K the calculated widths of its phonons are on average 28.6% of their frequencies, counting none as over 100%, and we trust this perturbation theory only up to 8%. Without four-phonon scattering, whose calculated rates are unsure once they are so high, the mean width would be 8.2%. The fitted force constants give no imaginary phonon.", "The solution itself came to 1.21 W/(m K), as a mean over directions. That and the figures below may be far off, and count as no values. In our tests, crystals that were too anharmonic mostly came out at 0.4 to 0.9 times their measured conductivities, but CuI at 4 times. The force constants were fitted to the forces in 142 randomly displaced supercells, with Born charges found by perturbation theory with r²SCAN.", "By direction, the solution came to 1.16 W/(m K) along a, 1.13 along b and 1.34 along c.", "The heat capacity is 2.65 MJ/(m³ K). In displacements as large as classical thermal motion's, the cubic forces are 19% of the harmonic ones. The strongest bonds set that figure, which says little of a loosely held atom. Over all the modes, most of which carry little heat, the phonons' widths are on average 28.6% of their frequencies, and would be 8.2% without four-phonon scattering. Four-phonon collisions make 52% of the scattering of those that carry the heat.", "Half of the heat is carried by phonons below 500 cm⁻¹, and nine tenths below 981, in a spectrum that reaches 1348 and whose widest gap runs from 790 to 901. Half is carried by free paths of over 0.21 nm, in modes that hold 7.2% of the heat capacity. Half is carried by phonons that are faster than 1.4 km/s, and half by those that live longer than 0.15 ps. These medians follow whichever modes still carry the heat, so more scattering can raise them.", "By frequency, in steps of 200 cm⁻¹ from zero, the shares of the heat are 33, 7, 22, 12, 18 and 5%, with 2% above 1200. By branch, counted from the lowest at each wavevector, the first 6 carry 2, 3, 4, 3, 2 and 1%, and the other 102 together 84%.", "These are the 8 modes with the largest shares of the heat on this mesh of 150 wavevectors, each with its number of equivalent wavevectors, its frequency, speed and lifetime, and their joint share: branch 2 at q = (0, 0, 1/3), ×2, 19 cm⁻¹, 2.3 km/s, 1.3 ps, 1.6%; branch 85 at q = (1/5, 0, 1/3), ×2, 928 cm⁻¹, 6.6 km/s, 0.17 ps, 0.8%; branch 85 at q = (0, 1/5, 1/3), ×4, 929 cm⁻¹, 6.7 km/s, 0.07 ps, 0.7%; branch 3 at q = (0, 2/5, 1/3), ×4, 42 cm⁻¹, 1.6 km/s, 0.71 ps, 0.7%; branch 86 at q = (0, 1/5, 1/3), ×4, 961 cm⁻¹, 5.8 km/s, 0.10 ps, 0.7%; branch 86 at q = (1/5, 1/5, 1/3), ×4, 949 cm⁻¹, 5.1 km/s, 0.12 ps, 0.7%; branch 85 at q = (0, 0, 1/3), ×2, 995 cm⁻¹, 5.3 km/s, 0.20 ps, 0.6%; branch 7 at q = (1/5, 1/5, 1/3), ×4, 59 cm⁻¹, 2.5 km/s, 0.20 ps, 0.5%. The modes nearest Γ also stand for the longer waves that the mesh misses, so their shares, and those of the lowest frequencies, depend on the mesh. The four-phonon rates are sampled at random, so the lifetime and share of a mode that is scattered mostly that way can be far off.", "It would be 18% higher without four-phonon scattering, the same with one isotope of each element, and the same by relaxation times, which treat every collision as resisting the flow. Tunnelling between modes gives 94% of it, or 1.1 W/(m K), which is left out of the shares of the heat above. In grains of 100 nm, whose walls scatter every phonon, it is 1.21 W/(m K), or 100% as much. That includes 1.1 W/(m K) of tunnelling, which was calculated again with the walls' scattering added to the modes' widths. Of the heat in those grains, tunnelling aside, half is carried below 500 cm⁻¹ and nine tenths below 981, and the lowest three branches carry 9%. With tunnelling, the conductivity within such a grain is 1.16 W/(m K) along a, 1.13 along b and 1.34 along c. Tunnelling isn't calculated again for the mean values without four-phonon scattering and with one isotope of each element, but is held at 1.1 W/(m K).", "By the fitted force constants, the lowest optical mode at Γ is 25 cm⁻¹, with 76% of its kinetic energy on O (13% on O2 and 11% on O8) and 18% on Zn (16% on Zn2); and the lowest mode of the waves that double the cell, at q = (0, 0, 1/2), is 20 cm⁻¹, moving the atoms mostly along b, with 50% of its kinetic energy on O, 26% on Zn (16% on Zn1) and 23% on P. Under 40 cm⁻¹ the fit can be off by tens of cm⁻¹, and can hide a weak instability. A mode can be low because its atoms are heavy, so these shares needn't show which atom is held most loosely.", "At 600 K its phonons are strongly damped. Heat then also shifts their frequencies, which is left out, and can change the value by a third or more. The widths and the four-phonon share may be too high, and the conductivity too low, since the crystal has stiff bonds, with phonons up to 1348 cm⁻¹, and where such bonds swing, as in a molecular ion, this method can overstate four-phonon scattering.", "In its harmonic spectrum, by frozen waves, a mode at Γ or on the zone's boundary is too soft, beside the calculation's noise, to be sure of its frequency or that it's real.", "The remaining notes are on the crystal's structure and ground state.", "The crystal lies 15 meV per atom above another structure of this formula, a measured one (COD 1007095) in space group C2/c."]}, "run_times": {"this_property": ["Drawing of randomly displaced supercells: 10 s on 4 vCPUs (AMD EPYC).", "r²SCAN single point, 146 runs: from 5 s (108 atoms, 2 k-points) to 59 s (180 atoms, 3 k-points) on 16 vCPUs, summing to 41 min.", "r²SCAN DFPT permittivity and Born charges with their ground state (36 atoms, 18 k-points, further k-points of its own for the field's response): 31 s on 16 vCPUs (Intel Xeon).", "phono3py and FourPhonon, phonon Boltzmann transport with three-phonon scattering and randomly sampled four-phonon processes, after a fit of force constants to given forces (36 atoms, 150 three-phonon q-points): 51 min on 32 vCPUs (Intel Xeon).", "Together these used 38 vCPU-hours."]}}